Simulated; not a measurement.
{"property": "migration barrier of a dopant or an impurity", "host": "SiC", "host_structure": "4H", "guest": "Hf", "defect": "interstitial Hf", "charge": 0, "unpaired_electrons": 0, "choice_of_charge": "A rough first look in r²SCAN tried the charges +4, +3, +2, +1 and 0. This one was taken as the lowest of those over part of the gap. It needn't be the stable one at a given Fermi level.", "definition": "The highest point of the lowest path that was found on which the guest can travel without end in at least one direction, counted from the defect's lowest form (a form is a relaxed local minimum), at a fixed charge and spin. As for diffusion in equilibrium, the path needn't pass through that form, though a guest that starts there has to get out of it first. The guest may take a host atom's site while that atom stays beside it (within 3.3 Å for the lowest form, unless the path has a lower one, and about 4.7 Å on the way, or 0.3 Å more in the larger cell). It leaves out the energy to form the defect, and any trapping at others.", "method": "Plane-wave PAW DFT in our DFT code, on the host's r²SCAN lattice, with the supercell fixed and all atoms free. Forms were relaxed from many starts and joined by climbing-image elastic bands, in r²SCAN at 420 eV, in 96 sites with one mean-value k-point. The search then went on from its low forms and hops in 400 sites with one mean-value k-point. In all it took 341 relaxations and 319 bands in r²SCAN. r²SCAN's barrier is from single points on the deciding structures, at 520 eV with 2×2×2 k-points. HSE06's adds to each of those the change from r²SCAN to HSE06 in the 96-site cell, where both relaxed the forms and the bands. HSE06 had no search of its own. The barrier has no spin polarisation. Single points at 420 eV, with the searches' k-points, then tested the lowest form and the highest saddle against r²SCAN's triplet and, if that lay under 2.5 eV above, against a start with opposite spins. Warnings about magnetism can come from those. There is no zero-point, thermal, spin–orbit or added dispersion term.", "known_errors": "Against measured barriers of interstitials, r²SCAN missed 13 in covalent semiconductors, mostly silicon, by 0.11 eV on average (at worst 0.75 too low); 5 of H, Li and He in TiO₂, SnO₂ and In₂O₃ by 0.42 eV on average (at worst 1.15 too low); and 10 loosely measured ones, most in nitrides, by 0.43 eV on average (at worst 1.15 too low). HSE06 did about as well. None was of a halogen or in HfO₂, ZrO₂ or Al₂O₃, and a measured barrier can include trapping or be along a harder direction. The search can miss a lower form or path. A second one, with other random starts and twice the effort, moved 3 of 97 barriers by over 0.1 eV. VASP, on the same structures, came within 0.02 eV of 18 r²SCAN barriers of closed-shell defects in hosts with a gap, on average, and 0.11 at worst.", "doubts": ["Some of these results are doubtful; see the notes after them."], "migration_barrier_eV": {"r2SCAN": 1.98, "HSE06": 1.99}, "r2SCAN_barrier_is_for_travel": "within the (0 0 1) plane", "directions": {"about": "These are r²SCAN's as relaxed, and those by extent count from form A. Directions and planes are in the conventional cell, and stand for their equivalents, which together may span more dimensions than one path does. All but the lowest had a lighter search, and so are upper bounds.", "r2SCAN_barriers_by_extent_of_travel_eV": {"within the (0 0 1) plane": 1.97, "in all three dimensions": 2.44}}, "path": {"about": "Structures and energies here are r²SCAN's as relaxed, before the final single points, and energies count from form A. A letter stands for all of a form's copies by symmetry, and a hop may be taken either way. Up to five of the lowest forms are listed, with those on the path. Other atoms than those named may lie well off their sites.", "forms": {"A": {"r2SCAN_energy_eV": 0.0, "is": "Hf on a site of Si, with a displaced Si atom 3.8 Å from it. Nearest to the guest are 4 C at 2.09 to 2.26 Å and 1 Si at 2.51 Å."}, "B": {"r2SCAN_energy_eV": 0.39, "is": "Hf between the sites. Nearest to the guest are 1 C at 1.98 Å, 4 C at 2.26 to 2.34 Å and 3 Si at 2.34 to 2.43 Å."}, "C": {"r2SCAN_energy_eV": 0.45, "is": "Hf on a site of Si, with a displaced Si atom 3.7 Å from it. Nearest to the guest are 4 C at 2.11 to 2.17 Å and 1 Si at 2.49 Å."}, "D": {"r2SCAN_energy_eV": 0.48, "is": "Hf between the sites. Nearest to the guest are 5 C at 2.10 to 2.35 Å, 5 Si at 2.33 to 2.49 Å and 1 C at 2.56 Å."}, "E": {"r2SCAN_energy_eV": 0.54, "is": "Hf on a site of Si, with a displaced Si atom 2.5 Å from it. Nearest to the guest are 4 C at 2.10 to 2.18 Å and 1 Si at 2.45 Å."}, "F": {"r2SCAN_energy_eV": 0.6, "is": "Hf 0.3 Å from a site of Si, with a displaced Si atom 2.4 Å from it. Nearest to the guest are 2 C at 2.05 to 2.07 Å, 2 C at 2.34 Å and 1 Si at 2.37 Å."}, "G": {"r2SCAN_energy_eV": 0.65, "is": "Hf on a site of Si, with a displaced Si atom 3.2 Å from it. Nearest to the guest are 4 C at 2.11 to 2.18 Å."}, "H": {"r2SCAN_energy_eV": 0.75, "is": "Hf on a site of Si, with a displaced Si atom 2.6 Å from it. Nearest to the guest are 4 C at 2.13 to 2.16 Å and 1 Si at 2.56 Å."}, "I": {"r2SCAN_energy_eV": 1.07, "is": "Hf 0.5 Å from a site of Si, with a displaced Si atom 2.3 Å from it. Nearest to the guest are 2 C at 2.10 Å, 1 Si at 2.28 Å, 1 C at 2.31 Å and 2 C at 2.57 to 2.59 Å."}, "J": {"r2SCAN_energy_eV": 1.51, "is": "Hf between the sites. Nearest to the guest are 1 C at 1.98 Å, 2 Si at 2.25 to 2.26 Å and 4 C at 2.28 to 2.43 Å."}, "K": {"r2SCAN_energy_eV": 1.55, "is": "Hf between the sites. Nearest to the guest are 1 C at 1.89 Å and 4 C at 2.33 Å."}}, "hops": [{"hop": 1, "between": ["F", "H"], "largest_moves": "Si by 0.8 Å and Hf by 0.5 Å", "r2SCAN_energies_along_it_eV": [0.63, 0.9, 1.23, 0.96, 0.75]}, {"hop": 2, "between": ["H", "C"], "largest_moves": "Si by 1.4 Å", "r2SCAN_energies_along_it_eV": [0.75, 1.11, 0.95, 0.68, 0.47]}, {"hop": 3, "between": ["A", "C"], "largest_moves": "Si by 1.3 Å, Si by 1.2 Å and Si by 1.1 Å", "r2SCAN_energies_along_it_eV": [0.0, 1.11, 1.67, 1.48, 0.92, 0.45]}, {"hop": 4, "between": ["I", "A"], "largest_moves": "Si by 1.6 Å and Si by 1.1 Å", "r2SCAN_energies_along_it_eV": [1.07, 1.39, 1.04, 0.54, 0.0]}, {"hop": 5, "between": ["J", "I"], "largest_moves": "Si by 1.5 Å and Hf by 1.5 Å", "r2SCAN_energies_along_it_eV": [1.51, 1.7, 1.97, 1.89, 1.88, 1.49, 1.03], "is_the_highest": true}, {"hop": 6, "between": ["K", "J"], "largest_moves": "Si by 0.6 Å", "r2SCAN_energies_along_it_eV": [1.55, 1.6, 1.69, 1.59, 1.53]}], "a_sequence_of_hops_that_repeats": [1, 2, 3, 4, 5, 6, 6, 5, 4, 3, 2, 1], "at_the_highest_saddle": "Nearest to the guest are 3 C at 2.09 to 2.28 Å, 1 Si at 2.20 Å, 3 Si at 2.43 to 2.51 Å and 2 C at 2.60 to 2.61 Å.", "r2SCAN_top_of_the_lowest_path_found_that_passes_through_B_as_relaxed_eV": 2.17}, "other_spins_with_energies_over_this_lowest_form": [{"unpaired_electrons": 2, "lowest_form_eV": {"r2SCAN": 0.4, "HSE06": 0.49}, "top_of_its_path_eV": {"r2SCAN": 2.46, "HSE06": 2.51}}], "r2SCAN_as_relaxed_by_sites_in_the_supercell_eV": {"96": 2.09, "400": 1.97, "96, for the larger cell's form and saddle": 2.09}, "structures": {"about": "The cells are the host's r²SCAN ones. The atoms are those within 4.5 Å of the guest, in Å from it, as r²SCAN relaxed them. The saddle needn't lie beside the lowest form.", "space_group": "P6_3mc (186)", "conventional_cell_ang": [[3.078, 0.0, 0.0], [-1.539, 2.665, 0.0], [0.0, 0.0, 10.077]], "supercell_ang": [[15.388, 0.0, 0.0], [-7.694, 13.326, 0.0], [0.0, 0.0, 20.153]], "lowest_form": ["Hf 0.00 0.00 0.00", "C 1.81 0.94 -0.47", "C -1.82 0.97 -0.48", "C 0.00 -2.09 -0.40", "C 0.01 -0.07 2.26", "Si -0.21 1.79 1.74", "C 0.00 -0.07 -2.78", "Si 1.62 0.85 -2.29", "Si -1.63 0.86 -2.30", "Si 0.00 -1.93 -2.25", "Si 1.55 2.61 0.21", "Si -3.14 -0.05 0.27", "Si -1.68 2.69 0.13", "Si 3.17 -0.08 0.26", "Si -1.54 -2.78 0.29", "Si 1.55 -2.78 0.28", "Si -1.54 -0.96 2.83", "Si 1.62 -0.97 2.82", "C -0.03 3.52 -0.40", "C -3.08 -1.84 -0.35", "C 3.08 -1.86 -0.35", "C 1.55 2.60 2.15", "C -3.07 -0.06 2.17", "Si 0.90 1.16 3.48", "C -1.71 2.70 2.05", "C -1.53 -2.73 2.18", "C 3.16 -0.12 2.13", "C 1.56 -2.75 2.18", "Si -0.01 3.50 -2.28", "C 1.54 2.62 -2.90", "C -1.56 2.63 -2.91", "Si -3.08 -1.85 -2.24", "Si 3.08 -1.85 -2.25", "C 3.11 -0.08 -2.90", "C -3.11 -0.08 -2.91", "C -1.55 -2.75 -2.88", "C 1.55 -2.75 -2.89"], "highest_saddle": ["Hf 0.00 0.00 0.00", "C 0.86 -1.58 -1.06", "C -0.95 1.58 -1.08", "Si -2.04 -0.83 0.13", "C -1.04 -0.59 1.94", "Si 2.32 -0.62 -0.39", "Si 0.58 2.35 -0.40", "Si 0.51 0.33 2.43", "C 2.07 1.23 -0.98", "C 2.01 -0.56 1.56", "C 0.49 2.08 1.56", "Si 0.56 -1.46 -2.85", "Si 0.52 -3.21 -0.32", "Si -1.01 1.27 -2.86", "Si -2.55 2.06 -0.31", "Si -1.03 -2.39 2.30", "Si -2.61 0.35 2.28", "C -1.03 -0.56 -3.41", "C -3.01 -1.69 -1.06", "C 0.50 -3.23 1.59", "C -2.58 2.11 1.60", "Si 2.06 1.23 -2.88", "Si 2.03 -2.35 2.22", "Si -1.05 2.99 2.22", "C 2.08 -0.55 -3.50", "C 0.54 2.13 -3.50", "Si -2.61 -1.47 -2.85", "C 3.75 -1.50 -0.97", "Si 3.60 2.12 -0.32", "C 0.55 4.04 -0.96", "Si 3.57 0.33 2.21", "Si 2.04 2.99 2.21", "Si -2.64 -3.33 -0.33", "C 0.52 0.34 4.24", "C -1.04 -4.09 -0.94", "Si -4.30 -0.56 -0.34", "C -4.13 1.21 -0.95", "C -2.59 -3.22 1.58", "C 3.58 2.11 1.57", "C -4.15 -0.59 1.60"]}, "notes_on_the_results": {"doubts": ["The lowest form's or the saddle's largest moves, in the smaller cell and then in HSE06, add up to over 0.8 Å, so HSE06's value is less sure."]}, "warnings_in_any_run_including_those_set_aside": {"cutoff_below_recommended": "The cutoff of 420 eV is below the recommended 500 eV.", "changed_orbitals": "An atom's p, d or f electrons moved to other orbitals or atoms between two SCF runs.", "neb_electronic_states": "The barrier may be based on energies from two different electronic states.", "neb_end_point": "The last end point has a residual force of 0.131 eV/Å, so the barrier from this end point is underestimated.", "barrier_in_doubt": "The path is highest at an end point, so it has no barrier, to the accuracy of force_tolerance.", "lost_moment": "At the first end point and image 1: An atom or the cell lost its initial magnetic moment.", "changed_spin": "The magnetic moment of an atom or the cell changed by 0.1 Bohr magnetons between two SCF runs.", "gap_may_close": "The band gap may be spurious or overestimated because this calculation uses exact exchange with too few k-points."}, "run_times": ["a first look at one charge, with several r²SCAN relaxations side by side, in our DFT code (97 atoms): 400 s on 16 vCPUs (AMD EPYC).", "a stretch of the search, which is many r²SCAN relaxations and elastic bands, in our DFT code, 10 runs (97 to 401 atoms): 971 to 7,019 s each on 16 vCPUs (AMD EPYC).", "r²SCAN single point, in our DFT code, 7 runs (97 atoms): 12 to 21 s each on 16 vCPUs (AMD EPYC).", "a stretch of the search, which is many r²SCAN relaxations and elastic bands, in our DFT code, 7 runs (97 to 401 atoms): 2,400 to 6,648 s each on 32 vCPUs (AMD EPYC).", "r²SCAN single point, at the higher cutoff and on the finer mesh, in our DFT code, 4 runs (401 atoms): 309 to 720 s each on 16 vCPUs (AMD EPYC).", "relaxations in r²SCAN and then in HSE06, in our DFT code, 2 runs (97 atoms): 54 to 156 s each on 16 vCPUs (AMD EPYC).", "elastic bands in r²SCAN and then in HSE06, with their ends' relaxations, in our DFT code, 2 runs (97 atoms): 441 to 1,774 s each on 16 vCPUs (AMD EPYC).", "HSE06 single point, in our DFT code, 2 runs (97 atoms): 41 to 81 s each on 16 vCPUs (AMD EPYC).", "r²SCAN single points that test a closed shell against spin-polarised states, in our DFT code (401 atoms): 721 s on 16 vCPUs (AMD EPYC).", "r²SCAN and HSE06 single points that test a closed shell against spin-polarised states, in our DFT code, 2 runs (97 atoms): 226 to 240 s each on 16 vCPUs (AMD EPYC)."]}